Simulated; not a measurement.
{"formula": "BaLaGaO4", "space_group": "P2_1/m", "property": "Bader charges", "method": {"name": "r²SCAN, with Bader's analysis of the density", "program": "our DFT code", "known_error": "In our tests on over 100 crystals, our DFT code's and VASP's mean charges of an element differed by 0.01 e in the median, and by about 0.3 e at most, in perchlorates, where our DFT code's match a calculation with all the electrons."}, "notes": ["A Bader charge is not an oxidation state: in a salt it's usually smaller, and in an alloy it also counts how the atoms share the space.", "Our own script averages the atoms' charges, and gives any maximum of the density on a bond between two like atoms of a non-metal or metalloid to those atoms.", "The remaining notes are on the crystal's structure and ground state.", "The gap in r²SCAN is typically 20 to 30% too narrow, by our tests."], "values": {"mean_charges_e": {"Ba": 1.61, "La": 2.11, "Ga": 1.8, "O": -1.38}, "mean_basin_volumes_Å3": {"Ba": 25.6, "La": 18.6, "Ga": 8.7, "O": 16.6}}, "structure": {"cell": {"a": 5.876, "b": 5.872, "c": 7.283, "beta": 108.27}, "sites": [["Ba", "2e", 0.2078, 0.25, 0.4284], ["La", "2e", 0.2924, 0.25, 0.957], ["Ga", "2e", 0.7472, 0.25, 0.8164], ["O", "2e", 0.9427, 0.25, 0.6624], ["O", "2e", 0.9457, 0.25, 0.0698], ["O", "4f", 0.4682, 0.5115, 0.2178]], "relaxed_in": "r²SCAN", "starting_structure": "a calculated one from the Alexandria database"}, "ground_state": {"method": "r²SCAN", "program": "our DFT code", "energy_above_hull_meV_per_atom": 96, "magnetic_order": "none"}, "notes_on_the_results": {"notes": ["The remaining notes are on the crystal's structure and ground state.", "The crystal lies 96 meV per atom above another structure of this formula, a measured one (COD 2002565) in space group P2_12_12_1."]}, "run_times": {"this_property": ["Our DFT code, r²SCAN single point with Bader charges (14 atoms, 160 k-points): 33 s on 4 vCPUs (AMD EPYC)."]}}